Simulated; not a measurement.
{"material": "amorphous SiO₂/largely crystalline HfO₂ with an oxide layer of 75% Ga and 25% Pr", "family": "dipole layers between amorphous silica and largely crystalline hafnia", "design": {"dopant": "Ga", "codopant": "Pr", "share": 25}, "added_cations_1e14_per_cm2": {"Ga": 5.44, "Pr": 1.81}, "method": "Learned potentials made this structure. NEP89 quenched the two films, and PET-MAD relaxed them, and then, with every mass set to 25 u, melted the middle of the stack at 5000 K, held it at 3200 K for 4.5 ps, cooled it to 1400 K in 9 ps and then to 100 K, and relaxed it. r²SCAN in our DFT code at 500 eV (PAW, Γ point, dipole correction) then relaxed it for up to 12 steps, towards 0.12 eV/Å. Atoms tagged 0 stayed where the potentials put them, and those tagged 2 moved as one body. The undoped stacks' and crystalline oxides' values were calculated beforehand in our DFT code, with the same PAW files. A threshold shift is the vacuum step of a blank, which is the same stack with a layer of HfO₂, less this stack's. The learned potential is poor for open 4f shells, so it melted La in place of Pr, and only the DFT relaxation tells the two apart. There Pr is trivalent, with its 4f electrons held in the core, so their levels are left out of the gap.", "check_against_measurements": "This method missed its check: for six elements, differences between mean shifts were 0.32 V off, where 0.25 was allowed and predicting no change gives 0.44. That supports a large change's direction, and not its size. The other quantities are unchecked. No measured shift was compared for Ga. No measured shift was compared for Pr.", "limits": "There is no silicon channel, gate metal or fixed charge, and the layer was put at the interface by hand. The potentials have no explicit long-range electrostatics. PET-MAD's energies favour large dipoles more than r²SCAN's do, so it probably exaggerates differences between layers. The slab's free faces can set its gap. The melt's height is fixed by an assumed volume for each oxide, which the added thickness mostly repeats.", "note": "This is one small glass. Its step scatters from glass to glass by 0.6 to 1.2 V, depending on the layer, so only the mean of many is a prediction. A state's shares are as our DFT code divides it among the atoms, and another division would give other shares.", "caution": "Some of these results are doubtful; see the notes after them.", "zero_of_the_shifts": "The blank only adds HfO₂ to HfO₂, which should shift nothing, yet its vacuum step lies 0.26 ± 0.05 V from that of the stack with no layer, for an unknown cause. So the zero of these shifts is unsure by about that much, and those from the blank were mostly more negative than the measured ones. This layer's mean shift is negative from the blank and positive from the stack with no layer, so the calculation doesn't show which way it moves a threshold.", "threshold_shift_of_all_cells_V": {"mean": -0.034, "standard_error": 0.068, "cells": 127, "mean_from_the_stack_with_no_layer": 0.227}, "r2SCAN": {"vacuum_step_hafnia_less_silica_eV": -1.134, "slab_gap_eV": 3.889, "highest_filled_state_shares": {"O": 0.94, "Si": 0.03, "Hf": 0.02, "Ga": 0.01, "Pr": 0.0}, "lowest_empty_state_shares": {"O": 0.51, "Si": 0.01, "Hf": 0.13, "Ga": 0.34, "Pr": 0.01}, "threshold_shift_V": 0.4, "largest_force_left_eV_per_angstrom": 0.083, "dopants": {"Ga": {"effective_coordination_number": 4.2, "oxygen_bond_angstrom": 1.877, "share_of_its_oxygens_on_Si": 0.3, "share_of_its_oxygens_on_Hf": 0.65}, "Pr": {"effective_coordination_number": 4.74, "oxygen_bond_angstrom": 2.366, "share_of_its_oxygens_on_Si": 0.64, "share_of_its_oxygens_on_Hf": 0.27}}, "Si_O_Si_bridges": 43, "oxygens_on_one_Si": 10, "O_O_bonds": 0}, "structure_from_the_learned_potentials": {"cell_angstrom": [10.5, 10.5, 29.0], "elements": "O O Si O O O O O O O Si O O O Si Si O O Si Si O O Si Si O O Si O Si Si O Si Si Si Si Si O Si Si O Si O Si O O O O O Si O O O O O O Si O O O O O O O Si O O Si O O O O O O Hf Hf Hf O O O Hf O O O O O Hf O O O Hf Hf Hf O O O Hf O O O O O Hf O O O O O O O Hf O O O O Hf O Hf O O Hf Hf O O O Hf O O O O O Hf O Hf Hf Hf Hf O Hf O O O Hf O Hf Ga Ga O O O O Pr Ga O Ga O O Ga Pr O O O Ga O O", "tags": "10100010110100101111011010000011100011111111101011110000100000100001011122112221211122111112122221211212212122121111121221112222222111121112222111111111111111111111", "positions_angstrom": [[8.571, 8.576, 10.259], [10.096, 2.97, 6.23], [1.207, 9.829, 11.424], [10.276, 7.886, 8.353], [8.275, 9.634, 7.709], [0.673, 5.413, 7.471], [8.676, 4.93, 10.409], [6.567, 9.819, 5.564], [1.131, 6.329, 9.885], [0.946, 0.781, 12.111], [7.968, 6.648, 6.578], [5.742, 6.792, 13.912], [10.433, 0.871, 7.774], [6.603, 4.826, 8.57], [6.006, 8.288, 13.377], [10.237, 1.318, 6.219], [1.521, 3.071, 13.324], [10.223, 4.63, 14.786], [8.688, 4.246, 14.617], [2.222, 5.68, 10.881], [8.426, 7.992, 5.723], [2.942, 2.197, 11.282], [7.269, 2.978, 11.981], [3.906, 7.888, 8.129], [3.426, 6.766, 11.142], [9.047, 0.356, 5.595], [1.273, 0.52, 8.605], [5.052, 3.951, 6.749], [8.095, 9.594, 6.096], [8.754, 8.41, 8.661], [6.366, 4.075, 11.149], [3.838, 8.301, 11.083], [3.05, 2.817, 9.74], [2.573, 0.771, 6.065], [4.541, 2.48, 7.2], [5.128, 10.182, 6.23], [2.841, 9.542, 11.541], [6.269, 6.014, 15.257], [8.134, 7.572, 11.509], [7.431, 8.51, 12.67], [7.083, 5.17, 10.146], [4.986, 8.687, 12.155], [1.346, 2.353, 11.956], [2.869, 4.404, 10.043], [1.476, 5.555, 12.266], [2.347, 10.496, 7.501], [8.121, 3.654, 13.221], [4.578, 6.407, 7.98], [9.439, 3.512, 10.23], [0.35, 3.181, 10.968], [6.921, 6.658, 10.801], [8.383, 2.435, 10.886], [7.896, 7.128, 8.148], [5.435, 1.147, 6.912], [3.135, 2.264, 6.404], [9.962, 4.317, 7.192], [1.035, 1.414, 15.541], [4.354, 2.448, 8.806], [2.32, 7.533, 7.89], [6.473, 6.124, 6.221], [8.878, 5.3, 6.468], [1.109, 0.936, 5.384], [4.208, 8.603, 9.551], [0.96, 6.769, 8.365], [9.624, 3.639, 8.638], [4.681, 8.892, 7.115], [5.628, 5.337, 7.372], [1.825, 1.995, 9.063], [3.78, 10.468, 5.306], [9.218, 6.712, 12.299], [4.43, 5.674, 18.204], [0.973, 10.024, 9.817], [5.666, 5.626, 21.684], [6.92, 2.124, 23.265], [8.531, 3.82, 18.398], [5.778, 2.218, 19.522], [8.389, 5.628, 21.87], [5.666, 2.124, 21.683], [5.628, 0.375, 23.64], [0.722, 5.82, 16.044], [5.627, 7.381, 23.64], [2.29, 2.035, 18.075], [7.278, 2.1, 17.966], [1.409, 9.443, 17.558], [0.374, 3.876, 23.632], [9.505, 7.376, 22.158], [9.158, 0.119, 16.334], [10.006, 5.181, 17.801], [7.048, 3.824, 19.831], [8.388, 0.388, 18.447], [3.067, 0.196, 18.075], [6.923, 9.123, 23.265], [9.723, 0.466, 20.008], [3.141, 2.127, 21.879], [5.669, 9.121, 21.682], [9.503, 3.876, 22.157], [0.374, 0.376, 23.632], [4.55, 7.385, 20.115], [8.39, 9.125, 21.871], [1.764, 3.988, 19.549], [6.904, 9.365, 17.683], [4.253, 7.379, 22.17], [9.727, 7.456, 16.464], [8.07, 7.374, 23.688], [2.815, 3.876, 23.692], [1.824, 7.526, 19.722], [5.627, 3.878, 23.64], [3.862, 2.034, 14.552], [8.068, 3.876, 23.684], [1.665, 9.125, 23.265], [9.754, 3.863, 20.016], [0.373, 7.376, 23.632], [6.976, 7.47, 19.484], [9.35, 9.045, 18.353], [5.901, 5.578, 19.58], [4.771, 2.829, 17.819], [0.796, 2.092, 19.563], [0.416, 5.62, 21.676], [4.51, 3.861, 20.074], [1.667, 5.624, 23.264], [6.922, 5.626, 23.265], [9.807, 7.253, 20.029], [4.238, 8.684, 17.946], [4.41, 0.384, 19.714], [9.504, 0.377, 22.159], [3.138, 9.129, 21.879], [2.814, 0.377, 23.694], [3.139, 5.628, 21.878], [0.413, 2.124, 21.677], [8.07, 0.375, 23.687], [4.254, 0.377, 22.171], [9.874, 2.114, 18.023], [8.001, 7.416, 17.697], [0.51, 9.064, 19.607], [5.737, 9.112, 19.549], [4.255, 3.878, 22.168], [1.942, 6.045, 17.792], [3.127, 4.043, 18.021], [7.387, 5.485, 18.005], [0.415, 9.121, 21.677], [8.386, 2.125, 21.871], [1.667, 2.126, 23.264], [2.813, 7.376, 23.693], [0.581, 5.724, 19.497], [0.434, 6.944, 12.904], [3.314, 7.167, 18.626], [5.626, 9.406, 14.521], [5.435, 4.709, 15.605], [6.93, 0.328, 19.825], [6.303, 1.86, 12.622], [4.385, 0.757, 12.837], [5.476, 9.191, 16.409], [6.396, 7.318, 16.318], [2.173, 2.713, 14.968], [1.1, 7.069, 14.62], [0.506, 8.645, 12.151], [9.917, 1.804, 16.101], [5.806, 2.451, 15.838], [4.584, 0.327, 16.68], [7.824, 5.548, 15.05], [1.731, 0.242, 19.766], [10.34, 9.194, 16.605], [8.495, 3.026, 15.759], [2.189, 4.145, 16.16]]}, "structure_after_r2SCAN": {"cell_angstrom": [10.5, 10.5, 29.0], "elements": "O O Si O O O O O O O Si O O O Si Si O O Si Si O O Si Si O O Si O Si Si O Si Si Si Si Si O Si Si O Si O Si O O O O O Si O O O O O O Si O O O O O O O Si O O Si O O O O O O Hf Hf Hf O O O Hf O O O O O Hf O O O Hf Hf Hf O O O Hf O O O O O Hf O O O O O O O Hf O O O O Hf O Hf O O Hf Hf O O O Hf O O O O O Hf O Hf Hf Hf Hf O Hf O O O Hf O Hf Ga Ga O O O O Pr Ga O Ga O O Ga Pr O O O Ga O O", "tags": "10100010110100101111011010000011100011111111101011110000100000100001011122112221211122111112122221211212212122121111121221112222222111121112222111111111111111111111", "positions_angstrom": [[8.536, 8.562, 10.257], [10.096, 2.97, 6.23], [1.147, 9.772, 11.406], [10.276, 7.886, 8.353], [8.275, 9.634, 7.709], [0.673, 5.413, 7.471], [8.613, 4.857, 10.434], [6.567, 9.819, 5.564], [1.13, 6.323, 9.883], [0.936, 0.714, 12.117], [7.968, 6.648, 6.578], [5.585, 6.729, 13.736], [10.433, 0.871, 7.774], [6.603, 4.826, 8.57], [5.934, 8.237, 13.298], [10.237, 1.318, 6.219], [1.418, 3.067, 13.256], [10.002, 4.539, 14.632], [8.472, 4.133, 14.507], [2.199, 5.65, 10.883], [8.426, 7.992, 5.723], [2.898, 2.128, 11.26], [7.13, 2.861, 11.862], [3.906, 7.888, 8.129], [3.43, 6.718, 11.108], [9.047, 0.356, 5.595], [1.273, 0.52, 8.605], [5.052, 3.951, 6.749], [8.095, 9.594, 6.096], [8.754, 8.41, 8.661], [6.265, 4.031, 11.093], [3.804, 8.256, 11.048], [3.04, 2.792, 9.74], [2.573, 0.771, 6.065], [4.541, 2.48, 7.2], [5.128, 10.182, 6.23], [2.77, 9.443, 11.543], [6.028, 5.896, 15.083], [8.086, 7.54, 11.489], [7.397, 8.456, 12.678], [7.034, 5.135, 10.15], [4.986, 8.694, 12.044], [1.284, 2.293, 11.92], [2.834, 4.365, 10.062], [1.45, 5.546, 12.264], [2.347, 10.496, 7.501], [7.972, 3.496, 13.116], [4.578, 6.407, 7.98], [9.355, 3.438, 10.204], [0.256, 3.068, 10.933], [6.875, 6.631, 10.779], [8.258, 2.349, 10.763], [7.896, 7.128, 8.148], [5.435, 1.147, 6.912], [3.135, 2.264, 6.404], [9.962, 4.317, 7.192], [0.802, 1.279, 15.39], [4.354, 2.448, 8.806], [2.32, 7.533, 7.89], [6.473, 6.124, 6.221], [8.878, 5.3, 6.468], [1.109, 0.936, 5.384], [4.175, 8.622, 9.537], [0.96, 6.769, 8.365], [9.624, 3.639, 8.638], [4.681, 8.892, 7.115], [5.628, 5.337, 7.372], [1.819, 1.995, 9.038], [3.78, 10.468, 5.306], [9.151, 6.642, 12.256], [4.152, 5.531, 18.034], [0.958, 10.016, 9.804], [5.323, 5.459, 21.501], [6.577, 1.957, 23.082], [8.235, 3.655, 18.206], [5.468, 2.048, 19.337], [8.046, 5.461, 21.687], [5.323, 1.958, 21.5], [5.285, 0.208, 23.457], [0.483, 5.677, 15.93], [5.284, 7.214, 23.456], [2.014, 1.886, 17.948], [6.977, 1.924, 17.773], [1.108, 9.293, 17.386], [0.031, 3.71, 23.448], [9.162, 7.21, 21.975], [8.896, -0.042, 16.145], [9.739, 4.99, 17.616], [6.724, 3.649, 19.632], [8.08, 0.225, 18.27], [2.762, 0.041, 17.904], [6.58, 8.956, 23.082], [9.41, 0.305, 19.831], [2.798, 1.96, 21.696], [5.326, 8.955, 21.499], [9.16, 3.71, 21.974], [0.031, 0.209, 23.449], [4.22, 7.231, 19.943], [8.047, 8.959, 21.688], [1.436, 3.826, 19.422], [6.627, 9.206, 17.537], [3.91, 7.212, 21.986], [9.445, 7.27, 16.327], [7.727, 7.208, 23.505], [2.472, 3.71, 23.508], [1.502, 7.372, 19.568], [5.284, 3.712, 23.457], [3.662, 1.868, 14.476], [7.725, 3.71, 23.501], [1.322, 8.958, 23.082], [9.422, 3.699, 19.837], [0.03, 7.21, 23.449], [6.644, 7.318, 19.321], [9.058, 8.897, 18.174], [5.612, 5.422, 19.404], [4.488, 2.702, 17.647], [0.495, 1.928, 19.402], [0.074, 5.454, 21.492], [4.171, 3.693, 19.887], [1.324, 5.457, 23.081], [6.579, 5.46, 23.082], [9.462, 7.078, 19.822], [3.927, 8.537, 17.785], [4.09, 0.223, 19.561], [9.161, 0.21, 21.976], [2.795, 8.962, 21.696], [2.471, 0.21, 23.511], [2.796, 5.461, 21.695], [0.07, 1.958, 21.494], [7.727, 0.208, 23.504], [3.912, 0.21, 21.988], [9.594, 1.939, 17.853], [7.72, 7.262, 17.564], [0.206, 8.91, 19.428], [5.421, 8.966, 19.385], [3.912, 3.712, 21.985], [1.66, 5.879, 17.682], [2.848, 3.888, 17.935], [7.118, 5.336, 17.861], [0.072, 8.955, 21.494], [8.044, 1.959, 21.688], [1.324, 1.959, 23.08], [2.47, 7.21, 23.51], [0.262, 5.561, 19.337], [0.347, 6.897, 12.869], [3.012, 7.017, 18.468], [5.486, 9.342, 14.425], [5.177, 4.595, 15.373], [6.623, 0.173, 19.653], [6.153, 1.734, 12.452], [4.252, 0.624, 12.748], [5.204, 9.065, 16.279], [6.122, 7.17, 16.176], [1.985, 2.568, 14.885], [0.921, 7.037, 14.61], [0.41, 8.596, 12.105], [9.672, 1.637, 15.945], [5.578, 2.359, 15.714], [4.345, 0.199, 16.584], [7.584, 5.424, 14.906], [1.427, 0.072, 19.596], [10.048, 9.011, 16.424], [8.263, 2.931, 15.664], [1.946, 3.997, 16.06]]}, "notes_on_the_results": {"known_limit": "Where our DFT code holds a lanthanide's 4f shell in the core, it uses pslibrary's PAW files with an added f projector. That projector was set by agreement with VASP, so a repeat in VASP isn't wholly independent. "}, "run_times": ["melt and quench of 2 cells with the learned potential PET-MAD, 64 runs (164 atoms): 2,189 to 5,315 s each on 4 vCPUs (AMD EPYC, Intel Xeon).", "r²SCAN relaxation in our DFT code, 127 runs (164 atoms): 112 to 1,288 s each on 16 vCPUs (AMD EPYC, Intel Xeon).", "HSE06 single point in our DFT code, 4 runs (164 atoms): 423 to 804 s each on 16 vCPUs (AMD EPYC, Intel Xeon).", "r²SCAN relaxation in our DFT code (164 atoms): 599 s on 16 vCPUs (AMD EPYC)."]}